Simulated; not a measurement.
{"formula": "Sr2AgAu4Al3", "space_group": "P-4m2", "property": "orbital make-up of the electronic states", "method": {"name": "r²SCAN, with Löwdin's projections of the states", "program": "our DFT code", "known_error": "In our tests on 61 crystals, our DFT code and VASP agreed within 0.05 eV on a centre and 1 point on a share nine times in ten, but another choice of orbitals often changes a share by 10 to 60% of itself, and typically moves a centre by 0.1 eV, or by 0.3 for an early metal's d and 0.7 for a metal's p."}, "notes": ["Our DFT code projects the states on free atoms' orbitals, made orthogonal by Löwdin's method, and our own script averages over energy, so counts and shares are approximate.", "A shell's centre is the mean energy of the middle 80% of its filled states, over all its element's atoms, and its marks are the means around their 10% and 90% points. Its count includes its share of the bonds, so a formally empty shell has one too.", "Energies are from the Fermi level, and states are counted down to −12 eV, or −17 for Al 3p. A shell may have gaps between its marks, so its centre is a mean and needn't be a level. Weight in a distant band can pull a mark far out, and the centre too.", "Densities of states are of both spins, and are converged to about 5%, except beside narrow peaks and in dips. Those at the Fermi level are averaged over about 0.1 eV, so beside a steep edge they take in its tail.", "The rest of the states lies in shells that aren't named, such as most elements' outer s, or in no orbital, as between the atoms. Most metals' empty p shells aren't projected on, so their neighbours' counts and shares take in part of that weight.", "The empty d shell of Sr is projected on for the shares, and not for the counts.", "The d shell of Sr is wide enough to take in part of the neighbours' states, so its weight at the Fermi level can be too high.", "These states are calculated without spin–orbit coupling, which would split Au 5d."], "values": {"filled_shells": {"Ag 4d": {"electrons_per_atom": 9.9, "centre_eV": -4.83, "lower_mark_eV": -6.0, "upper_mark_eV": -3.5}, "Au 5d": {"electrons_per_atom": 9.7, "centre_eV": -5.18, "lower_mark_eV": -6.3, "upper_mark_eV": -3.8}, "Al 3p": {"electrons_per_atom": 2.6, "centre_eV": -2.96, "lower_mark_eV": -6.3, "upper_mark_eV": -0.3}}, "states_at_the_fermi_level_per_eV_per_atom": 0.42, "mean_states_per_eV_per_atom_in_ranges_from_the_fermi_level": {"−1.5 to 0 eV": 0.38, "−0.3 to 0 eV": 0.42, "0 to 0.3 eV": 0.46, "0 to 1.5 eV": 0.41}, "shares_at_the_fermi_level_percent": {"Al 3p": 46, "Sr 4d": 22, "Au 5d": 8, "Ag 4d": 1, "the rest": 22}, "states_at_the_fermi_level_per_eV_per_atom_of_its_element": {"Sr 4d": 0.47, "Ag 4d": 0.047, "Au 5d": 0.088, "Al 3p": 0.64}}, "structure": {"cell": {"a": 4.509, "c": 10.712}, "sites": [["Sr", "2g", 0, 0.5, 0.2501], ["Ag", "1a", 0, 0, 0], ["Au", "1c", 0.5, 0.5, 0.5], ["Au", "1d", 0, 0, 0.5], ["Au", "2g", 0, 0.5, 0.8554], ["Al", "1b", 0.5, 0.5, 0], ["Al", "2g", 0, 0.5, 0.6187]], "relaxed_in": "r²SCAN", "starting_structure": "a calculated one from the Alexandria database"}, "ground_state": {"method": "r²SCAN", "program": "our DFT code", "energy_above_hull_meV_per_atom": 45, "magnetic_order": "none"}, "notes_on_the_results": {"notes": ["Within 1.5 eV of the Fermi level the density of states, per eV and atom and averaged over about 0.1 eV, is highest (0.47) at +0.20 eV. Within 1.5 eV of the Fermi level it is lowest (0.23) at the lower end of that range."]}, "run_times": {"this_property": ["Our DFT code, r²SCAN single point with density of states, 2 runs (10 atoms, 256 k-points, 1,350-point k-mesh for the density of states): 36 to 50 s each on 16 vCPUs (AMD EPYC).", "Of these, the runs added for the analysis of the shells (methods run: r²SCAN) used 9.6 vCPU-minutes.", "Of these, the runs added for the analysis of the Fermi level (methods run: r²SCAN) used 13 vCPU-minutes.", "A calculation may also rest on runs that weren't added for it."]}}